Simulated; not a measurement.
{"formula": "Sr2TeF2", "space_group": "I4/mmm", "property": "band gap", "method": {"name": "HSE06, without phonons or spin–orbit coupling, but for the values that name the coupling", "program": "dft", "known_error": "In our tests on 150 semiconductors to which it gave 1 to 4 eV, HSE06 missed the measured gap by 0.3 eV on average, and was up to about 1 eV too narrow in ionic ones."}, "notes": ["The change that spin–orbit coupling makes to the gap is from HSE06 made self-consistent with it.", "Coordinates of k are in the reciprocal axes of the conventional cell."], "structure": {"cell": {"a": 4.161, "c": 13.18}, "sites": [["Sr", "4e", 0, 0, 0.3534], ["Te", "2a", 0, 0, 0], ["F", "4d", 0, 0.5, 0.25]], "relaxed_in": "r²SCAN", "starting_structure": "a calculated one, made by putting other elements into a structure from the Materials Project or the Crystallography Open Database and relaxing it with the learned potential PET-OMat"}, "values": {"band_gap_eV": 3.12, "gap_type": "indirect", "valence_top_at": "zone-boundary point k = (0.5, 0, 0.5)", "conduction_bottom_at": "zone-boundary point k = (0.5, 0.5, 0)", "least_direct_gap_eV": 3.47, "least_direct_gap_at": "zone-boundary point k = (0, 0, 1)", "band_gap_with_spin_orbit_eV": 3.09, "least_direct_gap_with_spin_orbit_eV": 3.2}, "ground_state": {"method": "r²SCAN", "program": "dft", "energy_above_hull_meV_per_atom": 16, "band_gap_eV": 2.83, "band_gap_with_spin_orbit_eV": 2.79, "magnetic_order": "none"}, "run_times": {"this_property": ["HSE06 single point with band energies, 2 runs (5 atoms, bands at 1 k-point): 5 s (32 k-points) and 8 s (72 k-points) on 16 vCPUs (AMD EPYC).", "HSE06+SOC single point with band energies (5 atoms, 32 k-points, bands at 1 k-point): 23 s on 16 vCPUs (AMD EPYC).", "Together these used 9.6 vCPU-minutes."]}}